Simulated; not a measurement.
{"material": "amorphous Si₃₉N₃₆C₂₅ at 3.017 g/cm³", "nominal_atomic_percent": {"C": 25.0, "N": 36.0, "Si": 39.0}, "how_its_cells_were_made": "Learned potentials (NEPs) cooled 6 melts of about 100 atoms (starting temperature 4200 to 5200 K) at 10 to 42 K/ps, at the stated density. Of several coolings of each, the amorphous one of lowest energy was annealed by the learned potential PET-MAD. The amorphous ones were 6 from NEP89. VASP, in r²SCAN+rVV10 without spin, then relaxed each glass's atoms at 0 K. Springs hindered gas molecules from forming while it was hot. The density is an input. So fast a quench leaves far more dangling bonds than a real film has, and the composition may really crystallise or unmix.", "cell": "Number 2 of 6. One cell's values scatter about the glass's.", "atoms_in_the_cell": {"C": 25, "N": 36, "Si": 39}, "structure": {"method": "A learned potential's quench, last relaxed in r²SCAN+rVV10 by our DFT code.", "cubic_cell_side_angstrom": 10.15, "positions_angstrom": {"C": [[5.14, 5.75, 8.89], [4.43, 4.06, 4.4], [5.02, 7.05, 8.98], [0.87, 5.67, 7.1], [0.17, 4.48, 6.81], [1.23, 7.69, 5.7], [4.26, 9.0, 3.18], [0.34, 1.17, 2.38], [9.38, 4.72, 5.77], [9.49, 6.11, 5.41], [0.98, 2.88, 8.59], [5.79, 0.91, 7.74], [8.7, 1.19, 7.62], [4.37, 1.05, 1.39], [5.95, 9.19, 1.4], [5.28, 2.98, 3.67], [4.91, 8.36, 8.84], [9.65, 1.84, 4.77], [0.43, 6.57, 6.11], [5.66, 0.37, 0.86], [0.48, 3.23, 7.43], [1.2, 2.26, 9.73], [0.41, 9.89, 9.88], [5.33, 8.44, 2.32], [2.03, 7.53, 4.61]], "N": [[9.36, 9.03, 4.54], [2.64, 0.71, 3.98], [6.34, 3.05, 1.05], [1.81, 3.36, 4.52], [9.52, 8.62, 7.53], [6.76, 8.49, 6.51], [0.56, 3.99, 1.62], [9.89, 6.45, 2.75], [3.66, 4.6, 6.85], [5.59, 5.42, 2.37], [4.76, 6.91, 5.13], [3.77, 9.28, 6.24], [7.67, 9.34, 9.35], [2.03, 7.89, 8.44], [7.59, 7.06, 1.09], [4.17, 2.95, 9.12], [7.27, 7.14, 3.92], [7.17, 3.68, 8.39], [8.13, 4.11, 3.17], [8.52, 4.76, 0.51], [1.1, 0.36, 6.4], [7.46, 1.3, 3.16], [1.36, 8.57, 2.23], [6.44, 5.57, 6.29], [8.7, 9.53, 1.9], [3.13, 0.34, 8.57], [8.49, 1.92, 0.34], [3.4, 1.97, 6.41], [2.35, 5.12, 9.55], [2.55, 5.89, 2.25], [5.54, 0.54, 4.85], [3.06, 0.34, 1.14], [7.24, 2.72, 5.71], [7.8, 6.59, 8.46], [0.05, 6.9, 9.7], [3.5, 3.79, 1.53]], "Si": [[6.73, 5.33, 7.93], [10.05, 1.66, 6.56], [6.39, 6.91, 2.43], [4.1, 1.66, 7.95], [1.41, 6.95, 2.94], [8.63, 3.41, 4.81], [8.98, 7.26, 4.08], [3.09, 3.46, 5.55], [2.08, 0.66, 9.88], [7.26, 2.17, 7.35], [5.91, 9.91, 9.23], [7.64, 3.47, 10.02], [9.33, 4.9, 2.15], [9.01, 0.47, 3.57], [3.74, 4.57, 8.6], [5.62, 9.85, 6.31], [0.43, 8.4, 8.89], [7.61, 8.72, 0.93], [1.13, 2.01, 3.88], [2.68, 0.55, 5.77], [6.45, 1.9, 4.48], [8.99, 0.59, 9.22], [8.57, 6.33, 9.99], [6.45, 3.96, 2.63], [3.93, 4.92, 2.79], [3.71, 8.17, 4.72], [7.9, 8.21, 7.83], [1.4, 6.23, 8.7], [0.12, 2.39, 1.07], [4.46, 0.9, 3.43], [3.35, 8.86, 8.0], [4.51, 2.76, 0.69], [0.21, 9.66, 1.55], [6.46, 7.1, 5.45], [4.82, 5.26, 5.73], [7.14, 1.43, 1.49], [2.68, 9.58, 2.56], [2.11, 4.67, 1.07], [0.15, 9.11, 6.05]]}}, "density": {"method": "It's an input.", "g_per_cm3": 3.02}, "pressure": {"method": "The static pressure at that density, in r²SCAN+rVV10 by our DFT code.", "known_error": "It was within 1.5 GPa of VASP's in 19 films. It depends on the quench, and isn't a prediction of a deposited film's stress.", "gpa": 0.4}, "thermal_conductivity": {"method": "Calculated by the harmonic theory of Allen and Feldman, in r²SCAN+rVV10 without spin, by our plane-wave PAW DFT code. That relaxed the cell's atoms again at its volume, to 0.003 eV/Å, and found its force constants by perturbation theory, at 500 eV and the k-point (¼, ¼, ¼). They were interpolated to 4×4×4 wavevectors, with the long-ranged forces of the Born charges. A mode's diffusivity sums its couplings to the others by the heat flux, and we gave that sum's delta function a Gaussian's standard deviation of 1.9 meV, which is four spacings of the lower half of the modes. The modes have Bose–Einstein statistics, and the structure is frozen at every temperature. Anharmonicity, the long free paths of sound waves, any electrons' heat and a film's interfaces are left out.", "known_error": "It failed its check, and can read far too low. For 17 films of silicon nitride, silicon and carbon at room temperature, it gave a median 0.7 of the measured value, and 0.4 to 1.0 for eight in ten. It told them apart no better than one constant does. Hydrogenated silicon came out at a third of the measured value, and a bulk diamond-like carbon at under a tenth. Three carbon films read 0.8 to 1.5 at room temperature, and 0.4 to 0.9 at 100 K.", "cautions": ["Some of these results are doubtful; see the notes after them."], "at_300_k_w_per_m_k": 1.54, "along_x_y_and_z_at_300_k_w_per_m_k": [1.49, 1.64, 1.5], "by_temperature_w_per_m_k": {"100 K": 0.546, "150 K": 0.909, "200 K": 1.19, "250 K": 1.39, "300 K": 1.54, "400 K": 1.73, "500 K": 1.84, "600 K": 1.91}, "notes_on_the_results": {"cautions": ["In this cell, halving or doubling the Gaussian changes the value at 300 K by 10%.", "In this cell, halving or doubling the Gaussian changes the value at 100 K by 24%."]}}, "dielectric_response": {"method": "Perturbation theory in r²SCAN+rVV10 by our DFT code, on a shifted 2×2×2 mesh, with the ions' part from the harmonic modes at Γ. One soft mode can dominate that part in a cell.", "known_error": "These weren't checked against measurements, and defect levels in a quenched cell's gap can inflate them. In 16 cells the electronic constant was a median 7% above that of a method in VASP, and the static one 11%.", "electronic_dielectric_constant": 5.53, "static_dielectric_constant": 10.3, "mean_born_charges_e": {"C": -1.32, "N": -2.7, "Si": 3.34}}, "run_times": ["r²SCAN+rVV10 relaxation, perturbation theory with a field and Allen–Feldman sums in our DFT code (100 atoms): 427 s on 16 vCPUs (AMD EPYC)."]}